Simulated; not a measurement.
{"formula": "SrCuBr3", "space_group": "Pna2_1", "property": "Bader charges", "method": {"name": "r²SCAN+rVV10, with Bader's analysis of the density", "program": "our DFT code", "known_error": "In our tests on over 100 crystals, our DFT code's and VASP's mean charges of an element differed by 0.01 e in the median, and by about 0.3 e at most, in perchlorates, where our DFT code's match a calculation with all the electrons."}, "notes": ["A Bader charge is not an oxidation state: in a salt it's usually smaller, and in an alloy it also counts how the atoms share the space.", "Our own script averages the atoms' charges, and gives any maximum of the density on a bond between two like atoms of a non-metal or metalloid to those atoms.", "The remaining notes are on the crystal's structure and ground state.", "r²SCAN binds monovalent Cu in halides too weakly against divalent Cu and the metal, by 0.3 to 0.5 eV for each Cu atom in our tests against measurement. So it makes the real CuCl, CuBr and CuI unstable, and halides with less Cu too stable.", "r²SCAN+rVV10 puts Cu's and Ag's filled d levels too high, so such a compound's gap is typically 1 to 2 eV too narrow, and can close."], "values": {"mean_charges_e": {"Sr": 1.6, "Cu": 0.49, "Br": -0.7}, "mean_basin_volumes_Å3": {"Sr": 19.2, "Cu": 16.6, "Br": 34.1}}, "structure": {"cell": {"a": 7.965, "b": 6.957, "c": 9.957}, "sites": [["Sr", "4a", 0.1188, 0.0579, 0], ["Cu", "4a", 0.152, 0.5912, 0.1606], ["Br", "4a", 0.046, 0.3453, 0.4936], ["Br", "4a", 0.1709, 0.8277, 0.6929], ["Br", "4a", 0.1863, 0.8477, 0.3175]], "relaxed_in": "r²SCAN+rVV10", "starting_structure": "a calculated one from the Alexandria database"}, "ground_state": {"method": "r²SCAN+rVV10", "program": "our DFT code", "energy_above_hull_meV_per_atom": 39, "magnetic_order": "none"}, "run_times": {"this_property": ["Our DFT code, r²SCAN+rVV10 single point with Bader charges (20 atoms, 72 k-points): 27 s on 16 vCPUs (Intel Xeon)."]}}